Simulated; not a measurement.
{"formula": "K3H5P4O14", "space_group": "C2/c", "property": "band gap under pressure", "method": {"name": "r²SCAN, from cells of slightly less and more volume with the shape and atoms relaxed, at 0 K", "program": "dft", "known_error": "In our tests of r²SCAN on nine mostly stiff crystals without moments, the gap's dE/d ln V was on average 1.0 eV from the measured one and its dE/dP 7 meV per GPa, though a soft crystal's error per GPa can be many times that."}, "notes": ["The remaining notes are on the crystal's structure and ground state.", "The gap in r²SCAN is typically 20 to 30% too narrow, by our tests."], "structure": {"cell": {"a": 17.195, "b": 8.937, "c": 10.949, "beta": 128.98}, "sites": [["K", "4e", 0, 0.4402, 0.25], ["K", "8f", 0.1519, 0.0545, 0.3851], ["H", "4a", 0, 0, 0], ["H", "8f", 0.1733, 0.3196, 0.0532], ["H", "8f", 0.2501, 0.0316, 0.734], ["P", "8f", 0.0323, 0.2392, 0.9844], ["P", "8f", 0.1782, 0.3088, 0.6902], ["O", "8f", 0.0095, 0.0786, 0.9212], ["O", "8f", 0.0688, 0.2534, 0.1478], ["O", "8f", 0.0674, 0.3363, 0.6367], ["O", "8f", 0.1012, 0.3144, 0.9544], ["O", "8f", 0.1738, 0.3152, 0.5502], ["O", "8f", 0.2185, 0.1666, 0.788], ["O", "8f", 0.2374, 0.4424, 0.808]], "relaxed_in": "r²SCAN", "starting_structure": "a measured one from the Crystallography Open Database"}, "values": {"gap_slope_with_pressure_meV_per_GPa": 137, "gap_slope_with_log_volume_eV": -3.21, "least_direct_gap_slope_with_log_volume_eV": -3.46, "hydrostatic_bulk_modulus_GPa": 23.5}, "ground_state": {"method": "r²SCAN", "program": "dft", "energy_above_hull_meV_per_atom": 0, "band_gap_eV": 6.21, "magnetic_order": "none"}, "notes_on_the_results": {"notes": ["With 2% less and more volume (steps of 0.02 in ln V), and the shape and atoms relaxed, the pressure changes by +0.50 and −0.44 GPa, which is a bulk modulus of 23.5 GPa. Each 1% of volume changes a by 0.48%, b by 0.34% and c by 0.37%, and the angles too.", "The r²SCAN gap changes by +65 meV when squeezed and by −63 meV when stretched, so dE/d ln V is −3.21 eV and dE/dP is 136.7 meV per GPa.", "The least direct gap changes by +70 meV when squeezed and by −68 meV when stretched, so its dE/d ln V is −3.46 eV and its dE/dP is 147.3 meV per GPa."]}, "run_times": {"this_property": ["r²SCAN relaxation in a fixed cell, 9 runs (52 atoms, 72 k-points): from 21 s (2 steps) to 71 s (9 steps) on 16 vCPUs (AMD EPYC), summing to 7.0 min.", "r²SCAN single point with band energies, 3 runs (52 atoms, 16 k-points, bands at 27 k-points): 17 to 21 s each on 16 vCPUs (AMD EPYC), summing to 56 s.", "Together these used 2.1 vCPU-hours."]}}